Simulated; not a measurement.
{"formula": "Rb2NaAsCl6", "space_group": "I4/m", "property": "spin–orbit splittings at the band edges", "method": {"name": "r²SCAN with spin–orbit coupling", "program": "dft", "known_error": "In our tests on 11 semiconductors with no atom heavier than tellurium, r²SCAN's split-off energies were typically 5% under the measured ones (in Carrier and Wei, arXiv:cond-mat/0403409), while its gaps are usually too narrow, and its spin splittings have had only one test against measurement (Sakano et al., arXiv:1205.3005)."}, "notes": ["The bands, and so the gap, were made self-consistent with spin–orbit coupling, with no atom moved.", "The crystal has an inversion, which with time reversal keeps every level twofold, so no band's spins are split.", "Coordinates of k are in the reciprocal axes of the conventional cell.", "The remaining notes are on the crystal's structure and ground state.", "The gap of a halide in r²SCAN+rVV10 is typically 25 to 35% too narrow, by our tests."], "structure": {"cell": {"a": 7.196, "c": 10.49}, "sites": [["Rb", "4d", 0, 0.5, 0.25], ["Na", "2a", 0, 0, 0], ["As", "2b", 0, 0, 0.5], ["Cl", "4e", 0, 0, 0.2616], ["Cl", "8h", 0.2142, 0.3059, 0]], "relaxed_in": "r²SCAN+rVV10", "starting_structure": "a calculated one from the Open Quantum Materials Database"}, "values": {"r²SCAN_gap_without_the_coupling_eV": 3.47, "r²SCAN_gap_with_the_coupling_eV": 3.45, "valence_top_at": "near k = (0.08, 0.09, 1)", "conduction_bottom_at": "zone-boundary point k = (0.5, 0, 0.5)", "valence_spin_splitting_meV": 0, "valence_spin_splitting_coefficient_α_eV_Å": 0, "conduction_spin_splitting_meV": 0, "conduction_spin_splitting_coefficient_α_eV_Å": 0}, "ground_state": {"method": "r²SCAN+rVV10", "program": "dft", "energy_above_hull_meV_per_atom": 21, "magnetic_order": "none"}, "notes_on_the_results": {"notes": ["Without the coupling, neither edge is a threefold level that lies clear of the other bands, so no split-off energy is given."]}, "run_times": {"this_property": ["r²SCAN single point, 2 runs (10 atoms): 9 s (4×4×4 k-mesh) and 14 s (144 k-points) on 4 vCPUs (Intel Xeon).", "r²SCAN single point with band energies, 2 runs (10 atoms, 4×4×4 k-mesh): 12 s (bands at 29 k-points) and 22 s (bands at 54 k-points) on 4 vCPUs (Intel Xeon).", "r²SCAN+SOC single point with band energies (10 atoms, 4×4×4 k-mesh, with a search for the band edges over many further k-points): 13 s on 16 vCPUs (Intel Xeon).", "Together these used 7.3 vCPU-minutes."]}}